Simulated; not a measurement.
{"formula": "YPtZn3", "space_group": "Cmcm", "property": "optical response and colour of a metal", "method": {"name": "r²SCAN", "program": "dft", "known_error": "In our tests on 21 metals, its reflectance near 633 nm missed the measured one by 4 percentage points in the median, but by 19 to 28 in copper, TiN and AuAl₂, and in an earlier test by 38 in VN."}, "notes": ["The spectrum is that of independent particles, without local fields or spin–orbit coupling. The free electrons' damping isn't calculated, but taken as 0.1 eV. The transitions between bands are smeared by 0.1 eV, and their lifetimes, which would smooth peaks and dips, are left out.", "A reflectance is a flat surface's at normal incidence, and the colour is that of its mirror reflection in daylight. They and ε are means over polarisations. The film is free-standing and has that mean ε, and the sunlight is AM1.5G. The sphere is far smaller than the wavelength, and a value for a range is a mean over photon energy. The dip is the lowest clear local minimum from 390 to 750 nm, and its place is only rough.", "The lowest plasmon is taken as the first energy at which ε₁ rises through zero with an ε₂ under 2, or under 5 if that zero is sharp. The strongest peak of energy loss can lie far higher. Over 8 eV ε₁ often grazes zero, so the plasmon can be many eV wide, and another zero could have counted. Its energy hasn't been tested against measurement."], "structure": {"cell": {"a": 5.569, "b": 11.596, "c": 5.558}, "sites": [["Y", "4c", 0, 0.2495, 0.25], ["Pt", "4c", 0, 0.6491, 0.25], ["Zn", "4c", 0, 0.8647, 0.25], ["Zn", "8e", 0.2556, 0, 0]], "relaxed_in": "r²SCAN", "starting_structure": "a calculated one from the Alexandria database"}, "values": {"unscreened_plasma_energy_of_free_electrons_eV": 5.69, "least_unscreened_plasma_energy_over_polarisations_eV": 5.22, "polarisation_of_plasmon_and_onset": "along c", "lowest_plasmon_eV": 12.92, "interband_onset_eV": null, "reflectance_percent": {"450 nm": 44, "550 nm": 67, "633 nm": 74, "650 nm": 75}, "permittivity_at_633_nm": {"ε1": -13, "ε2": 10}, "dip_in_reflectance": {"wavelength_nm": 400, "reflectance_percent": 40}, "interband_ε2": {"0.5 eV": 110, "0.75 eV": 49, "1 eV": 29, "1.25 eV": 22, "1.5 eV": 17, "2 eV": 9.5, "3 eV": 7.8, "5 eV": 5.9}, "plasmonic_quality_−ε1/ε2_at_633_nm": 1.3, "colour_CIELAB": {"L*": 85, "a*": 0, "b*": 19, "C*": 19}, "sunlight_absorbed_by_an_opaque_piece_percent": 28, "daylight_through_a_10_nm_film_percent": 40, "width_of_hyperbolic_range_eV": 0.0, "absorption_of_a_small_sphere_in_water_um2_per_um3": {"400 to 700 nm": 27, "700 to 1350 nm": 3.5}, "mean_interband_ε2_from_800_to_2500_nm": 38}, "ground_state": {"method": "r²SCAN", "program": "dft", "energy_above_hull_meV_per_atom": 51, "magnetic_order": "none"}, "notes_on_the_results": {"notes": ["The free electrons' plasma energy is 5.69 eV (5.9 along a, 5.2 along b and 6.0 along c). The plasmon is given for light polarised along c, where the crystal conducts best. With the transitions between bands, the lowest plasmon lies at 12.92 eV, where that polarisation's ε₁ rises through zero and ε₂, with the free electrons' part, is 1.0.", "Up to 8 eV, the mean ε₂ of the transitions between bands has a local peak of 11 at 3.8 eV. For light polarised along c, the ε₂ of the transitions between bands is already over 1 at 0.3 eV, the lowest energy that is looked at, so no onset is given. A clear window, in which it stays under 1 just above the plasmon, is looked for only where the plasmon lies under 5 eV.", "At 633 nm, depending on the polarisation, it reflects 71% along a, 79% along b and 73% along c, a contrast of 8 points.", "The absorption of a small sphere of it in water has no strong, clear peak between 0.5 and 5 eV, but rises to 85 μm² per μm³ by 5 eV. The sphere's plasmon needs ε₁ near −3.5 and a small ε₂.", "From 2.68 eV to 3.88 eV, ε₁ is negative for one polarisation and positive for another. But to count as hyperbolic it has to be larger in size than ε₂ in both, and no such range is 0.05 eV wide. Within that stretch it comes nearest at 3.07 eV, where ε is −2.2 + 8.4i along a, 2.2 + 8.5i along b and −0.98 + 7.6i along c."]}, "run_times": {"this_property": ["r²SCAN single point with independent-particle optics (10 atoms, 320 k-points, 160-point k-mesh for the optics, 140 bands, k·p interpolation between the k-points): 71 s on 4 vCPUs (Intel Xeon)."]}}